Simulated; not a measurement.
{"formula": "Ba2PdScO6", "space_group": "Fm-3m", "property": "orbital make-up of the electronic states", "method": {"name": "r²SCAN, with Löwdin's projections of the states", "program": "our DFT code", "known_error": "In our tests on 61 crystals, our DFT code and VASP agreed within 0.05 eV on a centre and 1 point on a share nine times in ten, but another choice of orbitals often changes a share by 10 to 60% of itself, and typically moves a centre by 0.1 eV, or by 0.3 for an early metal's d and 0.7 for a metal's p."}, "notes": ["Our DFT code projects the states on free atoms' orbitals, made orthogonal by Löwdin's method, and our own script averages over energy, so counts and shares are approximate.", "A shell's centre is the mean energy of the middle 80% of its filled states, over all its element's atoms, and its marks are the means around their 10% and 90% points. Its count includes its share of the bonds, so a formally empty shell has one too.", "What a shell has below the lowest energy that is counted, as in the 2s bands of N, O and F, is left out, so its count can be short.", "Energies are from the Fermi level, and states are counted down to −12 eV, or −17 for Ba 5p. A shell may have gaps between its marks, so its centre is a mean and needn't be a level. Weight in a distant band can pull a mark far out, and the centre too.", "Densities of states are of both spins, and are converged to about 5%, except beside narrow peaks and in dips. Those at the Fermi level are averaged over about 0.1 eV, so beside a steep edge they take in its tail.", "The rest of the states lies in shells that aren't named, such as most elements' outer s, or in no orbital, as between the atoms. Most metals' empty p shells aren't projected on, so their neighbours' counts and shares take in part of that weight.", "The empty d shell of Ba is projected on for the shares, and not for the counts.", "The d shells of Ba and Sc are wide enough to take in part of the neighbours' states, so their weight in the filled states and at the Fermi level can be too high.", "These states are calculated without spin–orbit coupling, which would split Ba 5p.", "The remaining notes are on the crystal's structure and ground state.", "Without a U, r²SCAN can turn an insulating oxide or halide with moments into a metal.", "r²SCAN can give a metal moments that are too large, or that the real one lacks, and can choose the wrong order."], "caution": "The crystal's structure or ground state is in some doubt; see the notes after the results.", "structure": {"cell": {"a": 8.144}, "sites": [["Ba", "8c", 0.25, 0.25, 0.25], ["Pd", "4a", 0, 0, 0], ["Sc", "4b", 0.5, 0.5, 0.5], ["O", "24e", 0.2438, 0, 0]], "relaxed_in": "r²SCAN", "starting_structure": "a calculated one from the Alexandria database"}, "values": {"filled_shells": {"Ba 5p": {"electrons_per_atom": 5.9, "centre_eV": -10.24, "lower_mark_eV": -10.6, "upper_mark_eV": -8.9}, "Pd 4d": {"electrons_per_atom": 7.7, "centre_eV": -4.37, "lower_mark_eV": -5.7, "upper_mark_eV": -0.6}, "Sc 3d": {"electrons_per_atom": 1.3, "centre_eV": -2.6, "lower_mark_eV": -5.9, "upper_mark_eV": -1.1}, "O 2p": {"electrons_per_atom": 5.0, "centre_eV": -1.94, "lower_mark_eV": -4.9, "upper_mark_eV": -0.4}}, "states_at_the_fermi_level_per_eV_per_atom": 0.52, "mean_states_per_eV_per_atom_in_ranges_from_the_fermi_level": {"−1.5 to 0 eV": 1.11, "−0.3 to 0 eV": 0.91, "0 to 0.3 eV": 0.33, "0 to 1.5 eV": 0.067}, "shares_at_the_fermi_level_percent": {"O 2p": 72, "Pd 4d": 22, "Ba 5d": 3, "Sc 3d": 1, "the rest": 3}, "states_at_the_fermi_level_per_eV_per_atom_of_its_element": {"Ba 5d": 0.078, "Pd 4d": 1.13, "Sc 3d": 0.028, "O 2p": 0.62}}, "ground_state": {"method": "r²SCAN", "program": "our DFT code", "energy_above_hull_meV_per_atom": 8, "magnetic_order": "ferromagnetic"}, "notes_on_the_results": {"notes": ["Within 1.5 eV of the Fermi level the density of states, per eV and atom and averaged over about 0.1 eV, is highest (1.38) at −1.05 eV. It stays above half of that from −2.18 to −0.08 eV, which reaches beyond those 1.5 eV. Within 1.5 eV of the Fermi level it is lowest (0.000) at +1.00 eV.", "The remaining notes are on the crystal's structure and ground state.", "The Pd ions lie on a symmetry axis and, by a rough count from the net moment, may have their d level partly filled. Uniform strains that split it led to no clearly lower state, but no run started from a Jahn–Teller distortion that alternates from ion to ion. So r²SCAN could have missed a gap that needs such a distortion, or an order of the orbitals or charges."]}, "run_times": {"this_property": ["Our DFT code, r²SCAN single point with density of states, 2 runs (10 atoms, 8×8×8 k-mesh, 14×14×14 k-mesh for the density of states, spin-polarised): 18 s each on 16 vCPUs (AMD EPYC).", "Of these, the runs added for the analysis of the shells (methods run: r²SCAN) used 4.8 vCPU-minutes.", "Of these, the runs added for the analysis of the Fermi level (methods run: r²SCAN) used 4.8 vCPU-minutes.", "A calculation may also rest on runs that weren't added for it."]}}